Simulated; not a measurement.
{"formula": "FeVO4·H2O", "space_group": "P-1", "property": "infrared spectrum", "method": {"name": "r²SCAN+U (U = 2.5 eV on Fe and 1 eV on V), from the harmonic vibrations at Γ and the Born charges, with those charges from Berry phases, and with the electronic permittivity in HSE06", "program": "dft", "known_error": "In our tests of r²SCAN on 200 measured infrared and Raman lines of 41 crystals, half of the frequencies were within 1.6% and nine in ten within 7%, soft ones worst, but no intensity was compared with a measurement; none of those tests was on a magnet."}, "notes": ["In our tests HSE06's electronic permittivity was 5% below the measured one in MnO, and 7 to 25% below PBEsol+U's in four oxides.", "By symmetry, the optical modes are 27Ag, seen in Raman spectra alone; and 24Au, seen in infrared spectra alone.", "Only a few kinds of bond are examined in naming a mode's motion, so it may also stretch others.", "The lines are at their harmonic, transverse frequencies. Stability away from Γ wasn't calculated. Intensities are areas, averaged over directions and for a mole of the formula as it's written. A relative one has the largest as 100, and is null where symmetry forbids the line. Only the main shares of the kinetic energy are given.", "Harmonic stretches of bonds to H lie several per cent above the real ones.", "The remaining notes are on the crystal's structure and ground state.", "In our tests on oxides, the gap in r²SCAN with a U missed measured ones by 0.5 eV on average, and was about as often too wide as too narrow.", "r²SCAN+U can choose the wrong magnetic order, or give one to a crystal that really has none."], "values": {"infrared_active_lines": 24, "strongest_line_cm-1": 661, "its_intensity_km_per_mol": 1856, "total_intensity_km_per_mol": 10812, "highest_polar_longitudinal_frequency_cm-1": 3585, "lines": [{"frequency_cm-1": 100, "symmetry": "Ag", "relative_intensity": null, "raman_active": true, "kinetic_energy": "O 69%, Fe 25%"}, {"frequency_cm-1": 111, "symmetry": "Ag", "relative_intensity": null, "raman_active": true, "kinetic_energy": "Fe 44%, O 35%, V 20%"}, {"frequency_cm-1": 117, "symmetry": "Ag", "relative_intensity": null, "raman_active": true, "kinetic_energy": "O 56%, V 28%"}, {"frequency_cm-1": 133, "symmetry": "Au", "relative_intensity": 0, "raman_active": false, "kinetic_energy": "O 88%", "motion": "shifts H₂O groups"}, {"frequency_cm-1": 150, "symmetry": "Ag", "relative_intensity": null, "raman_active": true, "kinetic_energy": "O 66%, V 19%"}, {"frequency_cm-1": 160, "symmetry": "Ag", "relative_intensity": null, "raman_active": true, "kinetic_energy": "O 73%, V 16%"}, {"frequency_cm-1": 173, "symmetry": "Ag", "relative_intensity": null, "raman_active": true, "kinetic_energy": "O 73%"}, {"frequency_cm-1": 178, "symmetry": "Au", "relative_intensity": 7, "raman_active": false, "kinetic_energy": "O 73%, Fe 18%"}, {"frequency_cm-1": 188, "symmetry": "Ag", "relative_intensity": null, "raman_active": true, "kinetic_energy": "O 65%, Fe 27%"}, {"frequency_cm-1": 200, "symmetry": "Au", "relative_intensity": 6, "raman_active": false, "kinetic_energy": "O 76%, Fe 20%"}, {"frequency_cm-1": 217, "symmetry": "Au", "relative_intensity": 3, "raman_active": false, "kinetic_energy": "O 89%"}, {"frequency_cm-1": 232, "symmetry": "Au", "relative_intensity": 7, "raman_active": false, "kinetic_energy": "O 52%, Fe 33%"}, {"frequency_cm-1": 243, "symmetry": "Ag", "relative_intensity": null, "raman_active": true, "kinetic_energy": "O 58%, Fe 27%", "motion": "shifts H₂O groups"}, {"frequency_cm-1": 246, "symmetry": "Au", "relative_intensity": 19, "raman_active": false, "kinetic_energy": "O 47%, Fe 36%"}, {"frequency_cm-1": 263, "symmetry": "Ag", "relative_intensity": null, "raman_active": true, "kinetic_energy": "O 53%, Fe 36%"}, {"frequency_cm-1": 284, "symmetry": "Au", "relative_intensity": 24, "raman_active": false, "kinetic_energy": "O 65%, Fe 26%"}, {"frequency_cm-1": 304, "symmetry": "Ag", "relative_intensity": null, "raman_active": true, "kinetic_energy": "O 55%, V 22%, Fe 20%"}, {"frequency_cm-1": 306, "symmetry": "Au", "relative_intensity": 10, "raman_active": false, "kinetic_energy": "O 85%"}, {"frequency_cm-1": 317, "symmetry": "Au", "relative_intensity": 8, "raman_active": false, "kinetic_energy": "O 60%, V 23%"}, {"frequency_cm-1": 327, "symmetry": "Au", "relative_intensity": 11, "raman_active": false, "kinetic_energy": "O 76%"}, {"frequency_cm-1": 331, "symmetry": "Ag", "relative_intensity": null, "raman_active": true, "kinetic_energy": "O 52%, Fe 25%, V 16%"}, {"frequency_cm-1": 346, "symmetry": "Ag", "relative_intensity": null, "raman_active": true, "kinetic_energy": "O 79%"}, {"frequency_cm-1": 347, "symmetry": "Au", "relative_intensity": 8, "raman_active": false, "kinetic_energy": "O 57%, H 18%"}, {"frequency_cm-1": 351, "symmetry": "Ag", "relative_intensity": null, "raman_active": true, "kinetic_energy": "O 67%, H 23%"}, {"frequency_cm-1": 376, "symmetry": "Ag", "relative_intensity": null, "raman_active": true, "kinetic_energy": "O 79%, V 15%"}, {"frequency_cm-1": 382, "symmetry": "Au", "relative_intensity": 4, "raman_active": false, "kinetic_energy": "O 87%"}, {"frequency_cm-1": 391, "symmetry": "Ag", "relative_intensity": null, "raman_active": true, "kinetic_energy": "O 82%"}, {"frequency_cm-1": 397, "symmetry": "Ag", "relative_intensity": null, "raman_active": true, "kinetic_energy": "O 76%"}, {"frequency_cm-1": 406, "symmetry": "Au", "relative_intensity": 14, "raman_active": false, "kinetic_energy": "O 60%, Fe 19%, H 18%"}, {"frequency_cm-1": 416, "symmetry": "Ag", "relative_intensity": null, "raman_active": true, "kinetic_energy": "O 89%"}, {"frequency_cm-1": 461, "symmetry": "Au", "relative_intensity": 17, "raman_active": false, "kinetic_energy": "O 49%, H 42%"}, {"frequency_cm-1": 466, "symmetry": "Au", "relative_intensity": 24, "raman_active": false, "kinetic_energy": "O 77%, V 19%"}, {"frequency_cm-1": 476, "symmetry": "Ag", "relative_intensity": null, "raman_active": true, "kinetic_energy": "H 51%, O 42%"}, {"frequency_cm-1": 539, "symmetry": "Au", "relative_intensity": 9, "raman_active": false, "kinetic_energy": "H 92%", "motion": "turns H₂O groups"}, {"frequency_cm-1": 622, "symmetry": "Ag", "relative_intensity": null, "raman_active": true, "kinetic_energy": "H 87%", "motion": "turns H₂O groups"}, {"frequency_cm-1": 661, "symmetry": "Au", "relative_intensity": 100, "raman_active": false, "kinetic_energy": "O 53%, V 29%, H 18%", "motion": "stretches V–O"}, {"frequency_cm-1": 720, "symmetry": "Ag", "relative_intensity": null, "raman_active": true, "kinetic_energy": "O 43%, H 42%", "motion": "stretches V–O"}, {"frequency_cm-1": 750, "symmetry": "Ag", "relative_intensity": null, "raman_active": true, "kinetic_energy": "O 54%, V 27%, H 19%", "motion": "stretches V–O"}, {"frequency_cm-1": 760, "symmetry": "Au", "relative_intensity": 68, "raman_active": false, "kinetic_energy": "O 47%, H 32%, V 21%", "motion": "stretches V–O"}, {"frequency_cm-1": 779, "symmetry": "Au", "relative_intensity": 34, "raman_active": false, "kinetic_energy": "H 44%, O 36%, V 20%", "motion": "stretches V–O"}, {"frequency_cm-1": 794, "symmetry": "Ag", "relative_intensity": null, "raman_active": true, "kinetic_energy": "O 43%, H 35%, V 21%", "motion": "stretches V–O"}, {"frequency_cm-1": 826, "symmetry": "Ag", "relative_intensity": null, "raman_active": true, "kinetic_energy": "O 68%, V 28%", "motion": "stretches V–O"}, {"frequency_cm-1": 878, "symmetry": "Au", "relative_intensity": 26, "raman_active": false, "kinetic_energy": "O 89%", "motion": "stretches V–O"}, {"frequency_cm-1": 926, "symmetry": "Ag", "relative_intensity": null, "raman_active": true, "kinetic_energy": "O 93%", "motion": "stretches V–O"}, {"frequency_cm-1": 932, "symmetry": "Au", "relative_intensity": 58, "raman_active": false, "kinetic_energy": "O 82%, V 17%", "motion": "stretches V–O"}, {"frequency_cm-1": 1619, "symmetry": "Ag", "relative_intensity": null, "raman_active": true, "kinetic_energy": "H 93%", "motion": "bends H₂O groups"}, {"frequency_cm-1": 1619, "symmetry": "Au", "relative_intensity": 13, "raman_active": false, "kinetic_energy": "H 93%", "motion": "bends H₂O groups"}, {"frequency_cm-1": 3453, "symmetry": "Ag", "relative_intensity": null, "raman_active": true, "kinetic_energy": "H 95%", "motion": "stretches O–H"}, {"frequency_cm-1": 3456, "symmetry": "Au", "relative_intensity": 45, "raman_active": false, "kinetic_energy": "H 95%", "motion": "stretches O–H"}, {"frequency_cm-1": 3562, "symmetry": "Au", "relative_intensity": 65, "raman_active": false, "kinetic_energy": "H 93%", "motion": "stretches O–H"}, {"frequency_cm-1": 3563, "symmetry": "Ag", "relative_intensity": null, "raman_active": true, "kinetic_energy": "H 93%", "motion": "stretches O–H"}]}, "structure": {"cell": {"a": 5.478, "b": 5.654, "c": 6.654, "alpha": 100.65, "beta": 95.08, "gamma": 107.22}, "sites": [["Fe", "2i", 0.1354, 0.2206, 0.2006], ["V", "2i", 0.2407, 0.3772, 0.7454], ["O", "2i", 0.1192, 0.2631, 0.4956], ["O", "2i", 0.1237, 0.1365, 0.8811], ["O", "2i", 0.1456, 0.6334, 0.8353], ["O", "2i", 0.4095, 0.0344, 0.237], ["O", "2i", 0.4276, 0.5294, 0.2221], ["H", "2i", 0.3709, 0.8507, 0.2063], ["H", "2i", 0.4206, 0.8892, 0.8003]], "relaxed_in": "r²SCAN+U (U = 2.5 eV on Fe and 1 eV on V)", "starting_structure": "a measured one from the Crystallography Open Database"}, "ground_state": {"method": "r²SCAN+U", "program": "dft", "energy_above_hull_meV_per_atom": 0, "magnetic_order": "antiferromagnetic"}, "notes_on_the_results": {"notes": ["The Born charges, as means over directions and each element's atoms, are 4.56 for Fe, 4.35 for V, −2.02 for O and 0.60 for H. A line's dipole needn't follow from the mean Born charges, since their principal values run from −4.67 to −0.67 for O and from 0.32 to 1.09 for H."]}, "run_times": {"this_property": ["r²SCAN+U finite-difference Γ-point phonons with their ground state (36 atoms, 40 k-points, spin-polarised): 26 min on 16 vCPUs (Intel Xeon).", "r²SCAN+U single point with Berry-phase polarisation, 55 runs (36 atoms, 75 k-points, spin-polarised): 25 s to 1.9 min each on 16 vCPUs, summing to 63 min.", "HSE06 single point (36 atoms, 18 k-points, spin-polarised): 80 s on 16 vCPUs (Intel Xeon).", "HSE06 DFPT permittivity and Born charges with their ground state (36 atoms, 18 k-points, further k-points of its own for the field's response, spin-polarised): 17 min on 32 vCPUs (Intel Xeon).", "Together these used 33 vCPU-hours."]}}